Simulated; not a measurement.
{"fragment": "Ir(CH2CHCH2)(CO)3", "formula": "IrC6H5O3", "covered_by": "NH*, 9 in the cell, or 5.6 a nm²", "face": "Ir(111)", "about": "Part of a network of reactions for the thermal atomic layer deposition of Ir on itself. The slab was cut from the crystal at rev-vdW-DF2's lattice (a = 3.859 Å), and is 11.1 Å thick, with its lowest 67% of atoms held. In rev-vdW-DF2's tests of this slab with Cl, CO and an adatom, a finer k-mesh than the energies' moved an energy of adsorption by up to 0.02 eV (1.0%), a wider cell (where the site was the same) by 0.05 eV (2.3%), and more held layers by 0.06 eV (2.9%), where the percentages are of those energies' mean size.", "method": "Plane-wave PAW DFT in our DFT code. rev-vdW-DF2 made the structures and vibrations, from starts that learned potentials proposed, and r²SCAN+rVV10, optB88-vdW and RPBE are single points on those structures. optB88-vdW is close kin to rev-vdW-DF2, so their agreement shows little. RPBE has no dispersion, so it binds large fragments too weakly, to the slab and to each other. A star marks what is adsorbed. Energies are electronic, with no zero-point energy unless they say so. PET-MAD ran with D3 dispersion. The slab is Ir150, with its lowest 100 atoms held, in a cell of 1.61 nm² by 32.5 Å, with a dipole correction. Its k-mesh is 2×2 shifted for structures and 3×3 shifted for energies, which are extrapolated from a Gaussian smearing of 0.2 eV. Each energy had a search for lower electronic states. rev-vdW-DF2's also tested for a magnet, and the other methods have spin only where it found one. In a bond or a structure the slab's atoms are marked (s) and the layer's (l), and z is from the slab's highest atom under the layer alone. Atoms count as bonded within 1.22 times the sum of their covalent radii plus 0.1 Å, and hollows of different stacking aren't told apart. Wavenumbers are with the slab held still, so by the reduced mass the stretch of a bond to one of its atoms is too low, by up to about half where that atom is much the lighter. The layer is held still too, so the stretch of a heavy atom's bond to one of its light atoms can be several times too low. The layer's copies are spectators, and whatever the equation names is added to them. Every structure has that same count, which stay whole on the slab but are arranged anew, and its energy is taken against the layer alone, as its own search arranged it, which needn't be the lowest way. What is added can squeeze the spectators into the rest of a small cell, which can cost more than on a wide face at this coverage. Only a metal atom that is added, bare or in a complex, may bond to spectators, and not if one of its ligands is their like. Any other bond to one counts as another species, and so as another step. Whether such a layer would form, or last at a process's temperature, isn't tested here.", "the_layer_alone_in_rev-vdW-DF2": {"copies_by_their_bonds": {"N to 3 Ir": 9}}, "known_errors": ["Against 9 binding energies of H, O and small molecules on Ru, Rh and Ir, derived from measurements, the mean absolute error was 0.33 eV (29% of the mean size) in rev-vdW-DF2, 0.49 (43%) in r²SCAN+rVV10, 0.33 (29%) in optB88-vdW and 0.29 (25%) in RPBE. In rev-vdW-DF2, all of them were too strong. RPBE's error is mostly that of NH₃ and two alkanes, which it binds too weakly or not at all. In rev-vdW-DF2, 7 differences between them of over 0.2 eV (0.61 on average) were 25% off, and 100% had the right sign. So rev-vdW-DF2 missed our pass mark (0.2 eV and 25%, with differences under 50% off and 85% right in sign). Trends between faces are barely tested. No measured case had a halogen, a precursor or a large ligand, or was on Mo or a compound.", "In all 26 whole reactions that were checked against tabulated enthalpies (of metal halides, carbonyls and RuO₄), all four methods put the way from the gaseous precursor to the film too far uphill, by a mean 1.6 to 1.9 eV a molecule (47% to 57% of the mean size). Their spread doesn't show this error, and how it's shared among the steps is unknown.", "That check is of clean faces. Among spectators only two values were checked, water's binding among O on Ru and CO's barrier to burning among O on Rh (with 0.44 of a layer, against the measured 0.5), and the mean absolute error was 0.18 eV (20% of the mean size) in rev-vdW-DF2, 0.33 (37%) in r²SCAN+rVV10, 0.18 (21%) in optB88-vdW and 0.27 (30%) in RPBE. These are too few for a pass.", "A lower arrangement may exist. A fragment that is no step's reactant has seldom had such a start.", "Of 161 random states and tops on covered faces, a search twice as long from another seed found one lower by over 0.1 eV for 29 (18%), by 1.12 eV at most, and only a higher one for 25. It found one for 1 of the 2 that had none.", "In 14 random cases with no spin in the narrower cells, VASP's r²SCAN+rVV10 gave the saddles' heights over their two ends within 0.008 eV of this program's on average (1.0% of their mean size), and 0.04 eV at worst."], "search": "The learned potential PET-MAD relaxed 56 starts, and then 32 changes to the lowest. The starts brought the free molecule down onto the layer or into a hole in it, or took its poses from the clean face, so a lower form may lie behind a barrier. One more had DFT's state on the clean face, held while the spectators settled. Another learned potential relaxed the lowest again. DFT relaxed 7 of the proposed structures.", "reaction": "Ir(CH2CHCH2)(CO)3(g) → Ir(CH2CHCH2)(CO)3*", "its_energy_eV": {"covered": {"rev-vdW-DF2": -2.81, "r²SCAN+rVV10": -3.52, "optB88-vdW": -2.73, "RPBE": -0.46, "range": "3.06 eV, 129% of their mean size (0.79 eV without RPBE)", "signs": "agree"}, "clean": {"rev-vdW-DF2": -3.91, "r²SCAN+rVV10": -4.57, "optB88-vdW": -3.78, "RPBE": -1.8}}, "rise_from_the_clean_face_eV": {"rev-vdW-DF2": 1.1, "r²SCAN+rVV10": 1.05, "optB88-vdW": 1.06, "RPBE": 1.34, "range": "0.29 eV, 25% of their mean size (0.05 eV without RPBE)", "signs": "agree"}, "entrance": "PET-MAD pressed the molecule through the layer onto the slab and lifted it off in several ways, and DFT relaxed only the highest point of the lowest one or two, with the height of its centre held and springs that keep its bonds from stretching far, which can raise it. A point whose layer then moved by over 0.8 Å is passed over, so the easiest way in may be lower. It lay 3.5 Å from the slab, and at -0.47 eV against the free molecule in rev-vdW-DF2. So no clear barrier over the gas was seen, but the potential may hide one further in.", "in_rev-vdW-DF2": {"bonded": "Ir to 3 Ir; C to 1 Ir (×2); C to 3 Ir", "bonded_on_the_clean_face": "Ir to 3 Ir; C to 1 Ir (×2); C to 3 Ir", "bonds_to_the_slab_Å": {"Ir1–Ir(s)": [2.7, 2.79, 2.8], "C10–Ir(s)": [1.95], "C12–Ir(s)": [2.01], "C14–Ir(s)": [2.02, 2.07, 2.12]}, "own_bonds_Å": {"Ir1–C2": 2.24, "Ir1–C5": 2.17, "C2–C5": 1.41, "Ir1–C7": 2.19, "C5–C7": 1.43, "Ir1–C10": 2.15, "C10–O11": 1.19, "Ir1–C12": 1.97, "C12–O13": 1.2, "C14–O15": 1.24}, "bader_charge_e": -0.69, "bader_charges_e": {"Ir1": 0.55, "C2": -0.1, "C5": -0.07, "C7": -0.12, "C10": 0.8, "O11": -1.12, "C12": 0.79, "O13": -1.14, "C14": 0.55, "O15": -1.09}, "work_function_eV": {"the_layer_alone": 3.59, "with_it": 3.85}, "wavenumbers_cm-1": "53 61 65 74 103 131 139 143 183 208 229 276 318 346 353 382 394 412 445 456 471 480 508 546 613 793 799 910 919 940 976 1005 1194 1217 1387 1450 1467 1483 1700 1764 3022 3043 3086 3108 3138", "to_the_nearest_spectators_Å": ["C10–N(l) 3.04", "H8–H(l) 3.12", "H9–H(l) 3.14"], "structure_Å": "Ir1 0.00 0.00 2.17; C2 -0.39 0.28 4.36; H3 -0.06 1.22 4.80; H4 -1.46 0.05 4.45; C5 0.55 -0.74 4.14; H6 1.61 -0.55 4.36; C7 0.20 -1.86 3.32; H8 1.00 -2.53 2.99; H9 -0.79 -2.30 3.39; C10 -0.19 2.14 2.04; O11 -0.29 2.96 2.89; C12 -1.90 -0.48 1.93; O13 -2.79 -0.72 2.69; C14 2.60 0.30 1.14; O15 2.42 0.37 2.36; Ir(s) 1.18 -0.55 -0.19; Ir(s) -0.14 1.87 0.11; Ir(s) -1.60 -0.52 -0.06; Ir(s) 3.91 -0.51 -0.17; Ir(s) 2.58 1.87 -0.21; N(l) -2.79 3.41 1.10; H(l) 3.78 -3.69 2.16; H(l) -2.89 -4.31 2.18"}, "doubts": ["Some of these results are doubtful; see the notes after them."], "notes_on_the_results": {"doubts": ["Ir(CH2CHCH2)(CO)3* has a ligand that touches its Ir only by another atom than the usual C, which is 2.81 Å away.", "Ir(CH2CHCH2)(CO)3* is 0.13 eV higher in rev-vdW-DF2 in the lowest pose found with no bond past the usual limit.", "In rev-vdW-DF2 1 of 7 starts of Ir(CH2CHCH2)(CO)3* didn't stay as they were. The lowest of those became Ir(CH2CHCH2)(CO)2* + CO*, 0.23 eV below the given state, which may be short-lived.", "Ir(CH2CHCH2)(CO)3* on the clean face has a ligand that touches its Ir only by another atom than the usual C, which is 2.81 Å away.", "Ir(CH2CHCH2)(CO)3* on the clean face is 0.35 eV higher in rev-vdW-DF2 in the lowest pose found with no bond past the usual limit.", "In rev-vdW-DF2 2 of 6 starts of Ir(CH2CHCH2)(CO)3* on the clean face didn't stay as they were. The lowest of those became Ir(CH2CHCH2)(CO)2* + CO*, 0.31 eV below the given state, which may be short-lived.", "On PET-MAD 58 of 112 starts of Ir(CH2CHCH2)(CO)3* on the clean face broke up, so it may split as it lands. Its state is only the lowest that stayed whole."]}, "run_times": ["a search for a fragment's layers with the learned potential PET-MAD (200 atoms): 5,851 s on 16 vCPUs (AMD EPYC).", "anneals by molecular dynamics, and relaxations with a learned potential, and not DFT (168 atoms): 184 s on one shared H100.", "relaxations with a learned potential, and not DFT, 2 runs (168 to 183 atoms): 2 s each on one shared H100.", "rev-vdW-DF2 relaxation of a slab in our DFT code, 12 runs (168 to 183 atoms): 188 to 2,505 s each on 16 vCPUs (AMD EPYC, Intel Xeon).", "a run of our DFT code that needed more memory, 4 runs (168 to 183 atoms): 299 to 413 s each on 16 vCPUs (AMD EPYC, Intel Xeon).", "rev-vdW-DF2 single point on a slab in our DFT code, with a search for lower electronic states, 4 runs (168 to 183 atoms): 816 to 1,170 s each on 32 vCPUs (AMD EPYC).", "a search for a fragment's poses with the learned potential PET-MAD (165 atoms): 4,742 s on 16 vCPUs (AMD EPYC).", "a search for a fragment's poses among spectators with the learned potential PET-MAD (183 atoms): 1,549 s on 16 vCPUs (AMD EPYC).", "a search for spectators' places around a held fragment with the learned potential PET-MAD (183 atoms): 128 s on 16 vCPUs (Intel Xeon).", "r²SCAN+rVV10 single point on a slab in our DFT code, with a search for lower electronic states, 3 runs (168 to 183 atoms): 865 to 1,699 s each on 16 vCPUs (AMD EPYC, Intel Xeon).", "optB88-vdW single point on a slab in our DFT code, with a search for lower electronic states, 3 runs (168 to 183 atoms): 305 to 659 s each on 16 vCPUs (AMD EPYC, Intel Xeon).", "RPBE single point on a slab in our DFT code, with a search for lower electronic states, 3 runs (168 to 183 atoms): 266 to 843 s each on 16 vCPUs (AMD EPYC, Intel Xeon).", "rev-vdW-DF2 single point on a slab in our DFT code, with a search for lower electronic states (168 atoms): 105 s on 16 vCPUs (AMD EPYC).", "rev-vdW-DF2 force constants of an adsorbate by finite differences in our DFT code, 3 runs (183 atoms): 4,584 to 5,875 s each on 16 vCPUs (Intel Xeon).", "rev-vdW-DF2 relaxation with a molecule's height held in our DFT code, with the learned potential PET-MAD choosing the steps, 2 runs (183 atoms): 1,386 to 1,869 s each on 16 vCPUs (Intel Xeon)."]}